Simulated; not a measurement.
{"formula": "Na2Sc2ZrSe6", "space_group": "C2/m", "property": "Bader charges", "method": {"name": "r²SCAN+rVV10, with Bader's analysis of the density", "program": "our DFT code", "known_error": "In our tests on over 100 crystals, our DFT code's and VASP's mean charges of an element differed by 0.01 e in the median, and by about 0.3 e at most, in perchlorates, where our DFT code's match a calculation with all the electrons."}, "notes": ["A Bader charge is not an oxidation state: in a salt it's usually smaller, and in an alloy it also counts how the atoms share the space.", "Our own script averages the atoms' charges, and gives any maximum of the density on a bond between two like atoms of a non-metal or metalloid to those atoms.", "The remaining notes are on the crystal's structure and ground state.", "The gap in r²SCAN+rVV10 is typically 20 to 30% too narrow, by our tests."], "structure": {"cell": {"a": 6.696, "b": 11.592, "c": 7.264, "beta": 107.98}, "sites": [["Na", "4g", 0, 0.1669, 0], ["Sc", "4h", 0, 0.3329, 0.5], ["Zr", "2c", 0, 0, 0.5], ["Se", "4i", 0.2591, 0, 0.2792], ["Se", "8j", 0.2405, 0.1652, 0.7215]], "relaxed_in": "r²SCAN+rVV10", "starting_structure": "a calculated one from the Alexandria database"}, "values": {"mean_charges_e": {"Na": 0.86, "Sc": 1.81, "Zr": 2.09, "Se": -1.24}, "mean_basin_volumes_Å3": {"Na": 9.4, "Sc": 10.7, "Zr": 13.3, "Se": 35.7}}, "ground_state": {"method": "r²SCAN+rVV10", "program": "our DFT code", "energy_above_hull_meV_per_atom": 6, "magnetic_order": "none"}, "run_times": {"this_property": ["Our DFT code, r²SCAN+rVV10 single point with Bader charges (11 atoms, 180 k-points): 19 s on 16 vCPUs (Intel Xeon)."]}}